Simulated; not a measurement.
{"formula": "Cu8Sn", "space_group": "I4/mmm", "property": "Mössbauer parameters", "of": {"nucleus": "119Sn"}, "method": {"name": "r²SCAN", "program": "dft", "known_error": "In our tests its isomer shifts missed 27 measured ones by 0.12 mm/s on average, and its splittings were typically a quarter off, and too large for tin(II)."}, "notes": ["The parameters are for atoms at rest. Velocities are for the γ ray of 23.87 keV. The splitting has the sign of eQVzz, for the excited level's tabulated quadrupole moment Q of −132 mb (Stone, IAEA, INDC(NDS)-0833, 2021).", "The isomer shift is against CaSnO₃ or SnO₂, from the density at the nucleus by a straight line that is fitted to the measured shifts of 27 sites. How well it ranks similar crystals hasn't been tested.", "Spin–orbit coupling is left out, which can move the gradients at and beside Sn. In our tests it moved some heavy elements' by next to nothing, and Bi's in Bi₂Se₃ by over half.", "The remaining notes are on the crystal's structure and ground state.", "r²SCAN puts grey tin, the reference for Sn, about 0.1 eV per atom too far below white tin, the metal (against the real difference in Mehl et al., arXiv:2010.07168). So a metal's formation energy can be about 0.1 eV too high for each Sn atom, as our fit to measured intermetallics also finds, with a wide scatter. That changes its energy above the hull only where elemental Sn is a competing phase."], "caution": "Some of these results are doubtful; see the notes after them.", "values": {"sites": {"Sn": {"isomer_shift_mm_per_s": 1.6, "quadrupole_splitting_mm_per_s": -0.02}}}, "structure": {"cell": {"a": 7.778, "c": 3.745}, "sites": [["Cu", "8h", 0.3257, 0.3257, 0], ["Cu", "8i", 0.3412, 0, 0], ["Sn", "2a", 0, 0, 0]], "relaxed_in": "r²SCAN", "starting_structure": "a calculated one from the Alexandria database"}, "ground_state": {"method": "r²SCAN", "program": "dft", "energy_above_hull_meV_per_atom": 39, "magnetic_order": "none"}, "notes_on_the_results": {"notes": ["At Sn, a coarser mesh of k-points changes the quadrupole splitting by 0.01 mm/s.", "So its gradient, in 10²¹ V/m², isn't given as a value: Vzz = +0.28 along c and η = 0.", "By Löwdin's projections, Sn's valence shell holds 1.55 s and 3.42 p electrons, of which the p orbital along the axis of Vzz holds 1.12 electrons, and the two across it 1.15 each on average. These counts move charge from anions to cations, so they compare only between sites with like neighbours, and to about 0.03 electron. In our tests an imbalance of under 0.2 electron followed the gradient poorly. In a few test crystals an s electron was worth about +3.6 mm/s of shift, and a p electron −0.4."]}, "run_times": {"this_property": ["r²SCAN single point with electric field gradients (9 atoms, 3,993 k-points): 22 s on 16 vCPUs (AMD EPYC).", "r²SCAN single point with electric field gradients (9 atoms, 1,536 k-points): 32 s on 4 vCPUs (AMD EPYC).", "r²SCAN single point (9 atoms, 1,029 k-points): 41 s on 4 vCPUs (AMD EPYC).", "Together these used 11 vCPU-minutes."]}}